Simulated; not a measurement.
{"formula": "Sb2Te3", "space_group": "R-3m", "property": "band gap under pressure", "method": {"name": "r²SCAN+rVV10, from cells of slightly less and more volume with the shape and atoms relaxed, at 0 K", "program": "dft", "known_error": "In our tests of r²SCAN on nine mostly stiff crystals without moments, the gap's dE/d ln V was on average 1.0 eV from the measured one and its dE/dP 7 meV per GPa, though a soft crystal's error per GPa can be many times that."}, "notes": ["Its molecules, chains or layers are only weakly bound to one another, so the modulus, and any slope per GPa, is rough.", "The remaining notes are on the crystal's structure and ground state.", "The ground state's two gaps alone don't show whether spin–orbit coupling has inverted the bands.", "Without spin–orbit coupling, a narrow gap in r²SCAN+rVV10 of a compound of Sb, Te, Hg or Tl can be too wide as well as too narrow.", "With spin–orbit coupling a gap in r²SCAN+rVV10 is usually too narrow, unless the bands are inverted, so it needn't be nearer the real one than the gap without."], "caution": "Some of these results are doubtful; see the notes after them.", "values": {"gap_slope_with_pressure_meV_per_GPa": -146, "gap_slope_with_log_volume_eV": 4.13, "least_direct_gap_slope_with_log_volume_eV": 4.13, "hydrostatic_bulk_modulus_GPa": 28.3}, "measured": ["The measured bulk modulus is 40 GPa, from an equation of state (quoted by Sun et al., arXiv:2611.26010, 2026).", "Crystals usually soften as they warm, so a modulus that is measured at room temperature tends to lie below the true one at 0 K.", "Measured: bulk modulus 36.1 GPa (alpha, rhombohedral, powder, equation of state from earlier experiments).", "Measured: bulk modulus 40 GPa (equation of state with B' = 4.0)."], "structure": {"cell": {"a": 4.284, "c": 31}, "sites": [["Sb", "6c", 0, 0, 0.3971], ["Te", "3a", 0, 0, 0], ["Te", "6c", 0, 0, 0.2148]], "relaxed_in": "r²SCAN+rVV10", "starting_structure": "a measured one from the Crystallography Open Database"}, "ground_state": {"method": "r²SCAN+rVV10", "program": "dft", "energy_above_hull_meV_per_atom": 0, "band_gap_eV": 0.29, "band_gap_with_spin_orbit_eV": 0.09, "magnetic_order": "none"}, "notes_on_the_results": {"notes": ["With 1% less and more volume (steps of 0.01 in ln V), and the shape and atoms relaxed, the pressure changes by +0.30 and −0.27 GPa, which is a bulk modulus of 28.3 GPa. Each 1% of volume changes a by 0.17% and c by 0.65%.", "The r²SCAN+rVV10 gap changes by −40 meV when squeezed and by +43 meV when stretched, so dE/d ln V is 4.13 eV and dE/dP is −146.2 meV per GPa.", "The gap stays direct, so the least direct gap has nearly the same slope.", "Spin–orbit coupling more than halves the gap in r²SCAN+rVV10, so these values, which leave it out, may be far off.", "The remaining notes are on the crystal's structure and ground state.", "Learned potentials relaxed some other structures of this formula and put them higher, and DFT didn't calculate them, so one may still be lower."]}, "run_times": {"this_property": ["r²SCAN+rVV10 relaxation in a fixed cell, 7 runs (5 atoms, 338 k-points): from 6 s (1 step) to 28 s (4 steps) on 16 vCPUs, summing to 99 s.", "r²SCAN+rVV10 single point with band energies, 3 runs (5 atoms, bands at 88 k-points): from 11 s to 13 s (both of those: 169 k-points) on 4 vCPUs (AMD EPYC), summing to 35 s.", "Together these used 29 vCPU-minutes."]}}